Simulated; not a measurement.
{"formula": "CmO2", "space_group": "Fm-3m", "property": "Bader charges", "method": {"name": "r²SCAN, with Bader's analysis of the density", "program": "our DFT code", "known_error": "In our tests on over 100 crystals, our DFT code's and VASP's mean charges of an element differed by 0.01 e in the median, and by about 0.3 e at most, in perchlorates, where our DFT code's match a calculation with all the electrons."}, "notes": ["A Bader charge is not an oxidation state: in a salt it's usually smaller, and in an alloy it also counts how the atoms share the space.", "Our own script averages the atoms' charges, and gives any maximum of the density on a bond between two like atoms of a non-metal or metalloid to those atoms.", "Electrons between the atoms, as in an electride, count as an atom's unless the density has a maximum there.", "The values leave out spin–orbit coupling.", "The remaining notes are on the crystal's structure and ground state.", "Nearly all the compounds of Cm from which the hull is built are copies of like elements' compounds, so a missing competing phase is likelier than usual.", "A partly filled 5f shell has several states in r²SCAN, and a calculation can end in one that is up to 0.1 eV per atom above the lowest, with another gap and another ranking of the magnetic orders.", "The ground state's moments on curium are the spins alone, without the orbital moments that spin–orbit coupling brings. The real moments on curium, and their order, may be quite different, or they may vanish.", "r²SCAN can choose the wrong magnetic order in a metal."], "caution": "The crystal's structure or ground state is in some doubt; see the notes after the results.", "structure": {"cell": {"a": 5.42}, "sites": [["Cm", "4a", 0, 0, 0], ["O", "8c", 0.25, 0.25, 0.25]], "relaxed_in": "r²SCAN", "starting_structure": "a measured one from the Crystallography Open Database"}, "values": {"mean_charges_e": {"Cm": 2.34, "O": -1.17}, "mean_basin_volumes_Å3": {"Cm": 15.0, "O": 12.4}}, "ground_state": {"method": "r²SCAN", "program": "our DFT code", "energy_above_hull_meV_per_atom": 0, "magnetic_order": "ferromagnetic"}, "notes_on_the_results": {"notes": ["The remaining notes are on the crystal's structure and ground state.", "r²SCAN puts the filled 5f levels of curium too high and the empty ones too low, which can close a gap, and then makes its magnetic order unreliable. Such salts are usually insulators, so the real crystal may well have a gap."]}, "run_times": {"this_property": ["Our DFT code, r²SCAN single point with Bader charges (3 atoms, 17×17×17 k-mesh, spin-polarised): 14 s on 4 vCPUs (AMD EPYC)."]}}